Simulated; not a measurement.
{"formula": "Li8ZrO6", "space_group": "R-3", "property": "electric field gradients and quadrupole couplings", "method": {"name": "r²SCAN", "program": "dft", "known_error": "In our tests on 74 crystals, 83 quadrupole couplings of various elements lay typically 10% from the measured ones, and within 25% four times in five, though small ones can be far off."}, "notes": ["The gradients are for atoms at rest. Vzz is the tensor's principal value of largest size. A coupling is the size of eQVzz/h, for the isotope's tabulated quadrupole moment Q (Stone, IAEA, INDC(NDS)-0833, 2021). A site's number counts its element's sites in the structure's order.", "The remaining notes are on the crystal's structure and ground state.", "The gap in r²SCAN is typically 20 to 30% too narrow, by our tests."], "structure": {"cell": {"a": 5.456, "c": 15.422}, "sites": [["Li", "6c", 0, 0, 0.3447], ["Li", "18f", 0.018, 0.3735, 0.8781], ["Zr", "3a", 0, 0, 0], ["O", "18f", 0.0109, 0.3174, 0.0817]], "relaxed_in": "r²SCAN", "starting_structure": "a calculated one from the Materials Project"}, "values": {"sites": {"Li1": {"Vzz_1e21_V_per_m2": 0.074, "asymmetry": 0.0, "Vzz_axis": "along c", "isotope": "7Li", "quadrupole_coupling_size_MHz": 0.071, "highest_NQR_line_MHz": 0.036}, "Li2": {"Vzz_1e21_V_per_m2": -0.135, "asymmetry": 0.23, "Vzz_axis": "towards a neighbouring O", "isotope": "7Li", "quadrupole_coupling_size_MHz": 0.13, "highest_NQR_line_MHz": 0.066}, "Zr": {"Vzz_1e21_V_per_m2": -2.74, "asymmetry": 0.0, "isotope": "91Zr", "quadrupole_coupling_size_MHz": 11.6, "highest_NQR_line_MHz": 3.49}, "O": {"Vzz_1e21_V_per_m2": -1.26, "asymmetry": 0.63, "isotope": "17O", "quadrupole_coupling_size_MHz": 0.783, "highest_NQR_line_MHz": 0.22}}}, "ground_state": {"method": "r²SCAN", "program": "dft", "energy_above_hull_meV_per_atom": 0, "magnetic_order": "none"}, "run_times": {"this_property": ["r²SCAN single point with electric field gradients (15 atoms, 7×7×7 k-mesh): 13 s on 4 vCPUs (Intel Xeon)."]}}